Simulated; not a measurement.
{"formula": "Rb4NaCuO2Se", "space_group": "P4/mmm", "property": "relaxed structure and formation energy", "method": {"name": "r²SCAN+rVV10", "program": "dft"}, "notes": ["A learned potential took the relaxation's first steps, and DFT finished it. No distortion of lower symmetry was looked for, except any that an order of spins or orbitals brings, so the crystal may be unstable against one.", "The hull is built from a list of measured and predicted phases of these elements, in the same method. Most of those were relaxed by a learned potential and then loosely by DFT, which in a few left the potential's cell as it was.", "In our tests the cohesive energies of 22 transition metals missed by 0.4 eV per atom on average, and a compound carries its elements' errors in proportion.", "Our list of phases has no other structure of this formula, so none was compared.", "r²SCAN binds monovalent Cu in oxides too weakly against divalent Cu and the metal, by about 0.1 eV for each Cu atom in our test against measurement. So it makes Cu₂O unstable against CuO and Cu, though the real one is stable.", "r²SCAN+rVV10 puts Cu's and Ag's filled d levels too high, so such a compound's gap is typically 0.6 to 1.1 eV too narrow, and can close."], "structure": {"cell": {"a": 5.669, "c": 7.991}, "sites": [["Rb", "4i", 0, 0.5, 0.2541], ["Na", "1a", 0, 0, 0], ["Cu", "1b", 0, 0, 0.5], ["O", "2g", 0, 0, 0.2765], ["Se", "1c", 0.5, 0.5, 0]], "relaxed_in": "r²SCAN+rVV10", "before_relaxation": {"source": "a calculated one from the Open Quantum Materials Database", "space_group": "P4/mmm", "cell": {"a": 5.677, "c": 8.101}, "sites": [["Rb", "4i", 0, 0.5, 0.2542], ["Na", "1a", 0, 0, 0], ["Cu", "1b", 0, 0, 0.5], ["O", "2g", 0, 0, 0.2779], ["Se", "1c", 0.5, 0.5, 0]]}}, "values": {"formation_energy_eV_per_atom": -1.182, "energy_above_hull_meV_per_atom": 47, "cohesive_energy_eV_per_atom": 3.07, "band_gap_eV": 1.12, "gap_is_direct": true, "least_direct_gap_eV": 1.12, "density_g_per_cm3": 3.49, "volume_Å3_per_atom": 28.53, "magnetic_order": "none", "dimensions_of_bonding": 3, "is_polar": false, "nearest_neighbours_Å": {"Cu–O": 1.79, "Na–O": 2.21, "Rb–O": 2.84, "Rb–Se": 3.49}, "neighbours": {"Rb": "2 O at 2.84 Å (173° apart), 2 Cu at 3.45 Å, 2 Na at 3.49 Å and 2 Se at 3.49 Å", "Na": "2 O at 2.21 Å (180° apart)", "Cu": "2 O at 1.79 Å (180° apart)", "O": "1 Cu at 1.79 Å, 1 Na at 2.21 Å and 4 Rb at 2.84 Å [OCuNaRb₄ octahedron, angles 86 to 94°]", "Se": "8 Rb at 3.49 Å [SeRb₈ cube]"}, "shortest_distances_of_other_pairs_Å": {"Rb–Rb": 3.93, "Na–Cu": 4.0}, "lowest_mixture_of_other_formulas": [{"formula": "Rb5CuO2Se", "space_group": "P4/mmm", "share_of_atoms": 0.5, "formation_energy_eV_per_atom": -1.21, "structure_is_from": "Alexandria"}, {"formula": "RbNa2CuO2", "space_group": "Pnnm", "share_of_atoms": 0.333, "formation_energy_eV_per_atom": -1.24, "structure_is_from": "Alexandria"}, {"formula": "Rb2Se", "space_group": "Pnma", "share_of_atoms": 0.167, "formation_energy_eV_per_atom": -1.264, "structure_is_by_analogy": true}], "energy_above_that_mixture_meV_per_atom": 47}, "notes_on_the_results": {"notes": ["The formation energy is relative to bcc Rb, bcc Na, fcc Cu, O₂ molecules and trigonal Se.", "The Rb₂Se in the mixture lies 3 meV per atom below a measured form, which is in space group Fm-3m (COD 1535077).", "No moments survive from a start with parallel spins.", "The band gap is direct, at Γ. The valence bands are as high at Z, to within 0.01 eV."], "on_the_method": {"known_error": "On compounds with a large volume per atom in our tests, it missed measured formation enthalpies by 0.06 eV per atom and volumes by 1.7% on average. Its competing phases and elements may have used any of our builds. Put on one zero, their energies agreed within 0.13 meV per atom in nine of ten, but about one magnetic run in fifty ended in another state."}}, "run_times": {"relaxation_and_ground_state": ["The learned potential PET-MAD, first guess at the structure, which DFT may not use (9 atoms): 9 s on 4 vCPUs (AMD EPYC).", "r²SCAN+rVV10 single point, 2 runs (9 atoms): 8 s (150 k-points) and 20 s (36 k-points, spin-polarised) on 4 vCPUs (Intel Xeon).", "r²SCAN+rVV10 relaxation (9 atoms, 36 k-points, 4 steps): 23 s on 4 vCPUs (Intel Xeon).", "r²SCAN+rVV10 single point with band energies, 2 runs (9 atoms, 36 k-points): 5 s (bands at 13 k-points) and 27 s (bands at 44 k-points) on 4 vCPUs (Intel Xeon).", "Together these used 6.1 vCPU-minutes."]}}